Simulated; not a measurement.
{"formula": "C15H15N3O5Zn", "space_group": "P-1", "property": "refractive index and optical absorption", "method": {"name": "r²SCAN+rVV10 by independent particles, moved to HSE06's gap, without excitons, local fields, phonons or spin–orbit coupling", "program": "dft", "known_error": "In our tests on 54 crystals with direct gaps over 1.2 eV, it missed the refractive index measured below the gap by 3% on average, while Abbe numbers were about a quarter too high, and absorption near the edge was often only half the measured."}, "notes": ["Local fields would lower the index and the absorption most for light polarised perpendicular to its chains.", "The onsets share the error of HSE06's gap. In our tests on 150 semiconductors to which it gave 1 to 4 eV, HSE06 missed the measured gap by 0.3 eV on average, and was up to about 1 eV too narrow in ionic ones.", "Coordinates of k are in the reciprocal axes of the conventional cell.", "The remaining notes are on the crystal's structure and ground state.", "The gap in r²SCAN+rVV10 is typically 20 to 30% too narrow, by our tests."], "caution": "The crystal's structure or ground state is in some doubt; see the notes after the results.", "structure": {"cell": {"a": 7.419, "b": 8.636, "c": 11.591, "alpha": 85.49, "beta": 76.24, "gamma": 84.93}, "sites": [["N", "2i", 0.0109, 0.4918, 0.238], ["N", "2i", 0.2265, 0.7062, 0.4087], ["N", "2i", 0.4382, 0.3732, 0.867], ["H", "2i", 0.0262, 0.8142, 0.0556], ["H", "2i", 0.0451, 0.8979, 0.455], ["H", "2i", 0.1371, 0.2953, 0.7446], ["H", "2i", 0.1706, 0.2853, 0.205], ["H", "2i", 0.128, 0.952, 0.8488], ["H", "2i", 0.1545, 0.0479, 0.2634], ["H", "2i", 0.3196, 1.0198, 0.7429], ["H", "2i", 0.2643, 0.6454, 0.9249], ["H", "2i", 0.2881, 0.0704, 0.5511], ["H", "2i", 0.3601, 0.892, 0.8631], ["H", "2i", 0.4019, 0.4814, 0.8333], ["H", "2i", 0.4056, 0.1116, 0.4031], ["H", "2i", 0.4185, 0.525, 0.3482], ["H", "2i", 0.405, 0.9268, 0.1053], ["H", "2i", 0.4964, 0.169, 0.522], ["Zn", "2i", 0.1223, 0.6072, 0.5851], ["C", "2i", 0.0299, 0.3638, 0.8037], ["C", "2i", 0.0602, 0.6953, 0.0849], ["C", "2i", 0.139, 0.4006, 0.1681], ["C", "2i", 0.1541, 0.8497, 0.3847], ["C", "2i", 0.1926, 0.6005, 0.0121], ["C", "2i", 0.2308, 0.448, 0.0531], ["C", "2i", 0.2165, 0.9318, 0.2775], ["C", "2i", 0.2542, 0.307, 0.4915], ["C", "2i", 0.2679, 0.7833, 0.7266], ["C", "2i", 0.2704, 0.919, 0.8012], ["C", "2i", 0.3616, 0.3292, 0.9828], ["C", "2i", 0.3606, 0.6398, 0.3259], ["C", "2i", 0.3711, 0.1561, 0.4916], ["C", "2i", 0.3555, 0.8645, 0.1896], ["C", "2i", 0.4281, 0.7135, 0.2135], ["O", "2i", 0.1401, 0.3221, 0.4261], ["O", "2i", 0.16, 0.8036, 0.655], ["O", "2i", 0.276, 0.4084, 0.5594], ["O", "2i", 0.3657, 0.6602, 0.7375], ["O", "2i", 0.3931, 0.1999, 0.029]], "relaxed_in": "r²SCAN+rVV10", "starting_structure": "a measured one from the Crystallography Open Database"}, "values": {"refractive_index_at_long_wavelengths": 1.76, "electronic_permittivity": 3.08, "refractive_index_at_589_nm": 1.8, "refractive_index_at_589_nm_by_polarisation": {"at 31° from a": 1.58, "at 45° from b": 1.85, "at 55° from c": 1.96}, "birefringence_at_long_wavelengths": 0.33, "birefringence_at_589_nm": 0.384, "abbe_number": 22, "onset_of_direct_absorption_at_1_per_μm_eV": 4.06, "onset_above_band_gap_eV": 0.06, "onset_of_direct_absorption_at_10_per_μm_eV": 4.13, "direct_absorption_at_589_nm_per_μm": 0, "efficiency_of_an_ideal_solar_cell_0.5_μm_thick_by_direct_absorption_percent": 0.0}, "ground_state": {"method": "r²SCAN+rVV10", "program": "dft", "energy_above_hull_meV_per_atom": 171, "magnetic_order": "none"}, "notes_on_the_results": {"notes": ["Every transition is moved up by 0.91 eV, which makes the least direct gap 4.03 eV, as in HSE06. The band gap in HSE06 is 4.00 eV, and without phonons nothing is absorbed between the two.", "The transition across r²SCAN+rVV10's least direct gap, at a point near k = (0.23, −0.39, 0.2), is forbidden or nearly so: its Kane energy 2|p|²/m is under 0.01 eV. The first transition at that point whose mean Kane energy is 1 eV or more lies 1.81 eV higher. But absorption is strong just above that gap, so the transition across the least direct gap doesn't describe the edge.", "Some polarisation reaches 1 per μm at 4.05 eV, and at 4.30 eV all of them do, a spread of 0.25 eV. The first polarisation lies at 30° from a and the last at 14° from b, 79° apart.", "Up to 11 eV, the mean ε₂, smoothed by 0.1 eV, has 7 peaks, of which the lowest in energy and the most prominent are 2.3 at 4.3 eV, 2.6 at 5.1 eV, 3.2 at 5.8 eV and 2.3 at 7.6 eV.", "The remaining notes are on the crystal's structure and ground state.", "The crystal's relaxation moved far from the starting structure.", "Its volume ends 7% smaller and its cell's a ends 7% shorter than in the measured structure from which it began. The calculation leaves out thermal and zero-point expansion."]}, "run_times": {"this_property": ["HSE06 single point with band energies (78 atoms, 12 k-points, bands at 7 k-points): 40 s on 32 vCPUs (AMD EPYC).", "r²SCAN+rVV10 single point with independent-particle optics (78 atoms, 30 k-points, 312 bands, k·p interpolation between the k-points): 59 s on 16 vCPUs (AMD EPYC).", "r²SCAN+rVV10 single point with independent-particle optics (78 atoms, 30 k-points, 1 k-point for the optics, 107 empty bands): 54 s on 16 vCPUs (AMD EPYC).", "Together these used 51 vCPU-minutes."]}}